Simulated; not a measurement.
{"formula": "Sr6Bi3P", "space_group": "P2_1/c", "property": "band gap under pressure", "method": {"name": "r²SCAN+rVV10, from cells of slightly less and more volume with the shape and atoms relaxed, at 0 K", "program": "dft", "known_error": "In our tests of r²SCAN on nine mostly stiff crystals without moments, the gap's dE/d ln V was on average 1.0 eV from the measured one and its dE/dP 7 meV per GPa, though a soft crystal's error per GPa can be many times that."}, "notes": ["The remaining notes are on the crystal's structure and ground state.", "The ground state's two gaps alone don't show whether spin–orbit coupling has inverted the bands.", "Without spin–orbit coupling, the gap in r²SCAN+rVV10 of a compound of Pb, Bi or Po can be far wider than the real one, as it is in PbTe and Bi₂Te₃.", "With spin–orbit coupling a gap in r²SCAN+rVV10 is usually too narrow, unless the bands are inverted, so it needn't be nearer the real one than the gap without."], "caution": "Some of these results are doubtful; see the notes after them.", "structure": {"cell": {"a": 8.052, "b": 8.641, "c": 13.958, "beta": 124.85}, "sites": [["Sr", "4e", 0.1342, 0.1791, 0.4374], ["Sr", "4e", 0.2561, 0.7014, 0.4299], ["Sr", "4e", 0.3984, 0.0655, 0.2611], ["Bi", "2a", 0, 0, 0], ["Bi", "4e", 0.2228, 0.078, 0.7478], ["P", "2d", 0.5, 0, 0.5]], "relaxed_in": "r²SCAN+rVV10", "starting_structure": "a calculated one from the Alexandria database"}, "values": {"gap_slope_with_pressure_meV_per_GPa": 47.7, "gap_slope_with_log_volume_eV": -1.39, "least_direct_gap_slope_with_log_volume_eV": -1.39, "hydrostatic_bulk_modulus_GPa": 29.2}, "ground_state": {"method": "r²SCAN+rVV10", "program": "dft", "energy_above_hull_meV_per_atom": 54, "band_gap_eV": 0.76, "band_gap_with_spin_orbit_eV": 0.52, "magnetic_order": "none"}, "notes_on_the_results": {"notes": ["With 2% less and more volume (steps of 0.02 in ln V), and the shape and atoms relaxed, the pressure changes by +0.61 and −0.56 GPa, which is a bulk modulus of 29.2 GPa. Each 1% of volume changes a by 0.37%, b by 0.17% and c by 0.45%, and the angles too.", "The r²SCAN+rVV10 gap changes by +26 meV when squeezed and by −29 meV when stretched, so dE/d ln V is −1.39 eV and dE/dP is 47.7 meV per GPa.", "The gap stays direct, so the least direct gap has nearly the same slope.", "Spin–orbit coupling may invert the bands, and these values, which leave it out, could then be far off."]}, "run_times": {"this_property": ["r²SCAN+rVV10 relaxation in a fixed cell, 9 runs (20 atoms, 60 k-points): from 22 s (1 step) to 70 s (3 steps) on 16 vCPUs (Intel Xeon), summing to 7.0 min.", "r²SCAN+rVV10 single point with band energies, 3 runs (20 atoms, 36 k-points, bands at 21 k-points): 20 to 39 s each on 16 vCPUs (Intel Xeon), summing to 89 s.", "Together these used 2.3 vCPU-hours."]}}